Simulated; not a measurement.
{"formula": "CsRb2Cl3", "space_group": "P-3m1", "property": "relaxed structure and formation energy", "method": {"name": "r²SCAN+rVV10", "program": "dft"}, "notes": ["A learned potential took the relaxation's first steps, and DFT finished it. No distortion of lower symmetry was looked for, except any that an order of spins or orbitals brings, so the crystal may be unstable against one.", "The hull is built from a list of measured and predicted phases of these elements, in the same method. Most of those were relaxed by a learned potential and then loosely by DFT, which in a few left the potential's cell as it was.", "A label such as Cl1 counts that element's sites, in the structure's order.", "The formation energy is relative to bcc Cs, bcc Rb and Cl₂ molecules.", "The gap of a halide in r²SCAN+rVV10 is typically 25 to 35% too narrow, by our tests."], "structure": {"cell": {"a": 4.703, "c": 11.615}, "sites": [["Cs", "1a", 0, 0, 0], ["Rb", "2d", "1/3", "2/3", 0.3406], ["Cl", "1b", 0, 0, 0.5], ["Cl", "2d", "1/3", "2/3", 0.8186]], "relaxed_in": "r²SCAN+rVV10", "before_relaxation": {"source": "a calculated one from the Open Quantum Materials Database", "space_group": "P-3m1", "cell": {"a": 4.746, "c": 11.811}, "sites": [["Cs", "1a", 0, 0, 0], ["Rb", "2d", "1/3", "2/3", 0.3412], ["Cl", "1b", 0, 0, 0.5], ["Cl", "2d", "1/3", "2/3", 0.818]]}}, "values": {"formation_energy_eV_per_atom": -2.283, "energy_above_hull_meV_per_atom": 19, "cohesive_energy_eV_per_atom": 3.35, "band_gap_eV": 5.49, "gap_is_direct": true, "least_direct_gap_eV": 5.49, "density_g_per_cm3": 3.06, "volume_Å3_per_atom": 37.09, "magnetic_order": "none", "dimensions_of_bonding": 3, "is_polar": false, "nearest_neighbours_Å": {"Rb–Cl": 3.29, "Cs–Cl": 3.44}, "neighbours": {"Cs": "6 Cl at 3.44 Å [CsCl₆ octahedron, angles 86 to 94°]", "Rb": "6 Cl at 3.29 Å [RbCl₆ octahedron]", "Cl1": "6 Rb at 3.29 Å", "Cl2": "3 Rb at 3.29 Å and 3 Cs at 3.44 Å"}, "lowest_mixture_of_other_formulas": [{"formula": "RbCl", "space_group": "Pm-3m", "share_of_atoms": 0.667, "formation_energy_eV_per_atom": -2.282, "structure_is_from": "the Materials Project"}, {"formula": "CsCl", "space_group": "Pm-3m", "share_of_atoms": 0.333, "formation_energy_eV_per_atom": -2.341, "structure_is_from": "the Materials Project"}], "energy_above_that_mixture_meV_per_atom": 19}, "notes_on_the_results": {"notes": ["The RbCl in the mixture lies 5 meV per atom below its usual form, which is in space group Fm-3m (COD 9009736).", "Learned potentials relaxed some other structures of this formula and put them higher, and DFT didn't calculate them. The nearest is in space group Cmcm, and is estimated to lie about 110 meV per atom higher.", "The relaxed crystal is itself among the listed phases, one from OQMD.", "No moments survive from a start with parallel spins.", "The band gap is direct, at Γ."], "on_the_method": {"known_error": "On compounds with a large volume per atom in our tests, it missed measured formation enthalpies by 0.06 eV per atom and volumes by 1.7% on average. Its competing phases and elements may have used any of our builds. Put on one zero, their energies agreed within 0.13 meV per atom in nine of ten, but about one magnetic run in fifty ended in another state."}}, "run_times": {"relaxation_and_ground_state": ["The learned potential PET-MAD, first guess at the structure, which DFT may not use (6 atoms): 11 s on 4 vCPUs (AMD EPYC).", "r²SCAN+rVV10 single point (6 atoms, 50 k-points, spin-polarised): 7 s on 4 vCPUs (AMD EPYC).", "r²SCAN+rVV10 relaxation (6 atoms, 50 k-points, 5 steps): 9 s on 4 vCPUs (AMD EPYC).", "r²SCAN+rVV10 relaxation (6 atoms, 243 k-points, 2 steps): 7 s on 16 vCPUs (AMD EPYC).", "r²SCAN+rVV10 single point with band energies, 2 runs (6 atoms, 50 k-points): 4 s (bands at 3 k-points) and 6 s (bands at 51 k-points) on 4 vCPUs (AMD EPYC).", "Together these used 4.3 vCPU-minutes."]}}